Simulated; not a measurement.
{"formula": "BaNi8As4", "space_group": "I4/m", "property": "orbital make-up of the electronic states", "method": {"name": "r²SCAN, with Löwdin's projections of the states", "program": "our DFT code", "known_error": "In our tests on 61 crystals, our DFT code and VASP agreed within 0.05 eV on a centre and 1 point on a share nine times in ten, but another choice of orbitals often changes a share by 10 to 60% of itself, and typically moves a centre by 0.1 eV, or by 0.3 for an early metal's d and 0.7 for a metal's p."}, "notes": ["Our DFT code projects the states on free atoms' orbitals, made orthogonal by Löwdin's method, and our own script averages over energy, so counts and shares are approximate.", "A shell's centre is the mean energy of the middle 80% of its filled states, over all its element's atoms, and its marks are the means around their 10% and 90% points. Its count includes its share of the bonds, so a formally empty shell has one too.", "Energies are from the Fermi level, and states are counted down to −12 eV, or −17 for Ba 5p, As 4s and As 4p. A shell may have gaps between its marks, so its centre is a mean and needn't be a level. Weight in a distant band can pull a mark far out, and the centre too.", "Densities of states are of both spins, and are converged to about 5%, except beside narrow peaks and in dips. Those at the Fermi level are averaged over about 0.1 eV, so beside a steep edge they take in its tail.", "The rest of the states lies in shells that aren't named, such as most elements' outer s, or in no orbital, as between the atoms. Most metals' empty p shells aren't projected on, so their neighbours' counts and shares take in part of that weight.", "The empty d shell of Ba is projected on for the shares, and not for the counts.", "The d shell of Ba is wide enough to take in part of the neighbours' states, so its weight at the Fermi level can be too high.", "These states are calculated without spin–orbit coupling, which would split Ba 5p."], "values": {"filled_shells": {"Ba 5p": {"electrons_per_atom": 6.0, "centre_eV": -14.0, "lower_mark_eV": -14.6, "upper_mark_eV": -12.7}, "Ni 3d": {"electrons_per_atom": 8.9, "centre_eV": -2.07, "lower_mark_eV": -4.0, "upper_mark_eV": -0.8}, "As 4s": {"electrons_per_atom": 1.7, "centre_eV": -12.31, "lower_mark_eV": -13.6, "upper_mark_eV": -7.8}, "As 4p": {"electrons_per_atom": 4.0, "centre_eV": -4.74, "lower_mark_eV": -6.7, "upper_mark_eV": -1.6}}, "states_at_the_fermi_level_per_eV_per_atom": 0.63, "mean_states_per_eV_per_atom_in_ranges_from_the_fermi_level": {"−1.5 to 0 eV": 1.32, "−0.3 to 0 eV": 0.59, "0 to 0.3 eV": 0.58, "0 to 1.5 eV": 0.47}, "shares_at_the_fermi_level_percent": {"Ni 3d": 68, "As 4p": 20, "Ba 5d": 4, "As 4s": 1, "the rest": 6}, "states_at_the_fermi_level_per_eV_per_atom_of_its_element": {"Ba 5d": 0.33, "Ni 3d": 0.7, "As 4s": 0.031, "As 4p": 0.42}}, "structure": {"cell": {"a": 10.197, "c": 3.7}, "sites": [["Ba", "2a", 0, 0, 0], ["Ni", "8h", 0.0138, 0.3743, 0], ["Ni", "8h", 0.2283, 0.6567, 0], ["As", "8h", 0.2335, 0.4217, 0]], "relaxed_in": "r²SCAN", "starting_structure": "a calculated one, made by putting other elements into a structure from the Materials Project or the Crystallography Open Database and relaxing it with the learned potential PET-OMat"}, "ground_state": {"method": "r²SCAN", "program": "our DFT code", "energy_above_hull_meV_per_atom": 18, "magnetic_order": "none"}, "notes_on_the_results": {"notes": ["Within 1.5 eV of the Fermi level the density of states, per eV and atom and averaged over about 0.1 eV, is highest (2.81) at −1.45 eV. It stays above half of that from −2.73 to −1.07 eV, which reaches beyond those 1.5 eV. Within 1.5 eV of the Fermi level it is lowest (0.22) at the upper end of that range."]}, "run_times": {"this_property": ["Our DFT code, r²SCAN single point with density of states, 2 runs (13 atoms, 10×10×10 k-mesh, 19×19×19 k-mesh for the density of states): 93 s to 1.9 min each on 16 vCPUs (AMD EPYC).", "Of these, the runs added for the analysis of the shells (methods run: r²SCAN) used 25 vCPU-minutes.", "Of these, the runs added for the analysis of the Fermi level (methods run: r²SCAN) used 30 vCPU-minutes.", "A calculation may also rest on runs that weren't added for it."]}}